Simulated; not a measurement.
{"formula": "Tl3ScPu2Te6", "space_group": "C2/m", "property": "band gap", "method": {"name": "HSE06, without phonons or spin–orbit coupling", "program": "dft", "known_error": "We have no test on such magnets, and in our tests on four magnetic dioxides of actinides HSE06 missed the measured gap by 0.3 eV on average."}, "notes": ["Whether the gap is direct is judged in the zone of the magnetic cell, which is twice as large as the crystal's primitive cell and folds its bands.", "Spin–orbit coupling, which is left out, may narrow this gap.", "In our tests on 202 insulators with thallium, it took 0.15 eV off the gap in the median, and up to 1.0.", "HSE06 with spin–orbit coupling isn't set up here for magnets.", "The remaining notes are on the crystal's structure and ground state.", "A partly filled 5f shell has several states in r²SCAN, and a calculation can end in one that is up to 0.1 eV per atom above the lowest, with another gap and another ranking of the magnetic orders.", "The ground state's band edges weren't searched for again with spin–orbit coupling, so its gap with that may be too wide. The ground state's two gaps alone don't show whether spin–orbit coupling has inverted the bands.", "r²SCAN+rVV10 can choose the wrong magnetic order, or give one to a crystal that really has none."], "caution": "The crystal's structure or ground state is in some doubt; see the notes after the results.", "structure": {"cell": {"a": 7.645, "b": 13.374, "c": 8.401, "beta": 108.02}, "sites": [["Tl", "2a", 0, 0, 0], ["Tl", "4g", 0, 0.3268, 0], ["Sc", "2d", 0, 0.5, 0.5], ["Pu", "4h", 0, 0.1654, 0.5], ["Te", "4i", 0.2557, 0, 0.7179], ["Te", "8j", 0.2286, 0.3417, 0.7117]], "relaxed_in": "r²SCAN+rVV10", "starting_structure": "a calculated one from the Alexandria database"}, "values": {"band_gap_eV": 1.16, "gap_type": "direct", "least_direct_gap_eV": 1.16, "band_gap_with_spin_orbit_eV": null}, "ground_state": {"method": "r²SCAN+rVV10", "program": "dft", "energy_above_hull_meV_per_atom": 4, "band_gap_eV": 0.47, "band_gap_with_spin_orbit_eV": 0.42, "magnetic_order": "antiferromagnetic"}, "notes_on_the_results": {"notes": ["The remaining notes are on the crystal's structure and ground state.", "The ground state's moments on plutonium are the spins alone, without the orbital moments that spin–orbit coupling brings. The real moments on plutonium, and their order, may be quite different, or they may vanish."]}, "run_times": {"this_property": ["HSE06 single point with band energies, 2 runs (24 atoms, 8 k-points, bands at 2 k-points, spin-polarised): 28 min to 3.8 h each on 32 vCPUs (Intel Xeon).", "PBEsol+U single point, 2 runs (24 atoms, 4 k-points, spin-polarised): 43 s to 2.2 min each on 4 vCPUs (Intel Xeon).", "PBEsol+U search for the lowest filling of the orbitals (24 atoms, 4 k-points, spin-polarised, light settings): 21 min on 4 vCPUs (Intel Xeon).", "Together these used 138 vCPU-hours."]}}